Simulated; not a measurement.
{"formula": "RbV2SbO8", "space_group": "C2/m", "property": "electric field gradients and quadrupole couplings", "method": {"name": "r²SCAN", "program": "dft", "known_error": "In our tests on 74 crystals, 83 quadrupole couplings of various elements lay typically 10% from the measured ones, and within 25% four times in five, though small ones can be far off."}, "notes": ["The gradients are for atoms at rest. Vzz is the tensor's principal value of largest size. A coupling is the size of eQVzz/h, for the isotope's tabulated quadrupole moment Q (Stone, IAEA, INDC(NDS)-0833, 2021). A site's number counts its element's sites in the structure's order.", "Spin–orbit coupling is left out, which can move the gradients at and beside Sb. In our tests it moved some heavy elements' by next to nothing, and Bi's in Bi₂Se₃ by over half.", "The remaining notes are on the crystal's structure and ground state.", "In a chromate or an alkali metal's vanadate, the gap in r²SCAN can be too wide, as four were by 15 to 23% in our tests."], "structure": {"cell": {"a": 8.816, "b": 5.634, "c": 8.119, "beta": 94.5}, "sites": [["Rb", "2a", 0, 0, 0], ["V", "4i", 0.3728, 0, 0.6957], ["Sb", "2c", 0, 0, 0.5], ["O", "4i", 0.2224, 0, 0.5472], ["O", "4i", 0.3189, 0, 0.8805], ["O", "8j", 0.0177, 0.242, 0.3275]], "relaxed_in": "r²SCAN", "starting_structure": "a guess, made by putting other elements into another crystal's structure, and relaxing or resizing it with learned potentials"}, "values": {"sites": {"Rb": {"Vzz_1e21_V_per_m2": -4.41, "asymmetry": 0.07, "isotope": "87Rb", "quadrupole_coupling_size_MHz": 14.2, "highest_NQR_line_MHz": 7.12}, "V": {"Vzz_1e21_V_per_m2": -2.5, "asymmetry": 0.62, "isotope": "51V", "quadrupole_coupling_size_MHz": 3.14, "highest_NQR_line_MHz": 0.646}, "Sb": {"Vzz_1e21_V_per_m2": -1.99, "asymmetry": 0.73, "Vzz_axis": "along b", "isotope": "121Sb", "quadrupole_coupling_size_MHz": 26.2, "highest_NQR_line_MHz": 7.24}, "O1": {"Vzz_1e21_V_per_m2": 7.47, "asymmetry": 0.18, "isotope": "17O", "quadrupole_coupling_size_MHz": 4.62, "highest_NQR_line_MHz": 1.38}, "O2": {"Vzz_1e21_V_per_m2": 0.47, "asymmetry": 0.6, "isotope": "17O", "quadrupole_coupling_size_MHz": 0.29, "highest_NQR_line_MHz": 0.082}, "O3": {"Vzz_1e21_V_per_m2": 8.78, "asymmetry": 0.29, "isotope": "17O", "quadrupole_coupling_size_MHz": 5.43, "highest_NQR_line_MHz": 1.6}}}, "ground_state": {"method": "r²SCAN", "program": "dft", "energy_above_hull_meV_per_atom": 0, "magnetic_order": "none"}, "notes_on_the_results": {"notes": ["By Löwdin's projections, Sb's p orbital along the axis of Vzz holds 0.58 electrons, and the two across it 0.57 each on average. These counts move charge from anions to cations, so they compare only between sites with like neighbours, and to about 0.03 electron. In our tests an imbalance of under 0.2 electron followed the gradient poorly."]}, "run_times": {"this_property": ["r²SCAN single point with electric field gradients (12 atoms, 196 k-points): 26 s on 4 vCPUs (Intel Xeon).", "r²SCAN single point (12 atoms, 196 k-points): 45 s on 4 vCPUs (Intel Xeon).", "Together these used 4.7 vCPU-minutes."]}}